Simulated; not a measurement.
{"formula": "CsMnPuF6", "space_group": "P312", "property": "orbital make-up of the electronic states", "method": {"name": "r²SCAN+U (U = 1.7 eV on Mn and 1 eV on Pu), with Löwdin's projections of the states", "program": "dft", "known_error": "We haven't tested it with a U on an f shell, and without a U another choice of orbitals often changes a share by 10 to 60% of itself, and typically moves a centre by 0.1 eV, or by 0.3 for an early metal's d and 0.7 for a metal's p."}, "notes": ["The DFT code projects the states on free atoms' orbitals, made orthogonal by Löwdin's method, and our own script averages over energy, so counts and shares are approximate.", "A shell's centre is the mean energy of the middle 80% of its filled states, over all its element's atoms, and its marks are the means around their 10% and 90% points. Its count includes its share of the bonds, so a formally empty shell has one too.", "What a shell has below the lowest energy that is counted, as in the 2s bands of N, O and F, is left out, so its count can be short.", "Energies are from the valence-band top, and states are counted down to −12 eV, or −17 for Cs 5p. A shell may have gaps between its marks, so its centre is a mean and needn't be a level. Weight in a distant band can pull a mark far out, and the centre too.", "The U lowers the filled states of the shell that it acts on and raises the empty ones, so these figures depend on its size.", "In reality the 5f states of Pu are much changed by spin–orbit coupling and by correlation, which are left out, so their figures are only a rough guide.", "The shares of the highest filled and the lowest empty state are means over any states that are degenerate with them. Those within 0.3 eV can differ, since a flatter band nearby can outweigh that state.", "The rest of the states lies in shells that aren't named, such as most elements' outer s, or in no orbital, as between the atoms. Most metals' empty p shells aren't projected on, so their neighbours' counts and shares take in part of that weight.", "The empty d shell of Cs isn't projected on, so the other atoms' shares take in part of that weight.", "The d shell of Pu is wide enough to take in part of the neighbours' states, so its weight in the filled states can be too high.", "These states are calculated without spin–orbit coupling, which would split Cs 5p.", "The remaining notes are on the crystal's structure and ground state.", "In our tests on five chlorides and bromides, the gap in r²SCAN with a U was up to 1.5 eV too narrow. We have tested no fluoride, whose gap may be several eV too narrow.", "With spin–orbit coupling a gap in r²SCAN+U is usually too narrow, so it needn't be nearer the real one than the gap without.", "r²SCAN+U can choose the wrong magnetic order, or give one to a crystal that really has none."], "caution": "The crystal's structure or ground state is in some doubt; see the notes after the results.", "structure": {"cell": {"a": 6.047, "c": 6.235}, "sites": [["Cs", "1a", 0, 0, 0], ["Mn", "1d", "1/3", "2/3", 0.5], ["Pu", "1f", "2/3", "1/3", 0.5], ["F", "6l", 0.0196, 0.3946, 0.6876]], "relaxed_in": "r²SCAN+U (U = 1.7 eV on Mn and 1 eV on Pu)", "starting_structure": "a calculated one from the Alexandria database"}, "values": {"filled_shells": {"Cs 5p": {"electrons_per_atom": 6.0, "centre_eV": -8.13, "lower_mark_eV": -8.2, "upper_mark_eV": -7.1}, "Mn 3d": {"electrons_per_atom": 5.1, "centre_eV": -2.92, "lower_mark_eV": -6.0, "upper_mark_eV": -1.4}, "Pu 6d": {"electrons_per_atom": 0.9, "centre_eV": -5.77, "lower_mark_eV": -6.8, "upper_mark_eV": -4.8}, "Pu 5f": {"electrons_per_atom": 5.2, "centre_eV": -0.46, "lower_mark_eV": -2.7, "upper_mark_eV": 0.0}, "F 2p": {"electrons_per_atom": 5.6, "centre_eV": -5.2, "lower_mark_eV": -6.2, "upper_mark_eV": -4.3}}, "shares_within_0.3_eV_of_the_valence_band_top_percent": {"Pu 5f": 96, "F 2p": 3, "the rest": 1}, "shares_within_0.3_eV_of_the_conduction_band_bottom_percent": {"Pu 5f": 93, "F 2p": 5, "Pu 6d": 1, "the rest": 2}, "shares_of_the_highest_filled_state_percent": {"Pu 5f": 98, "F 2p": 1, "the rest": 1}, "shares_of_the_lowest_empty_state_percent": {"Pu 5f": 93, "F 2p": 3, "Pu 6d": 1, "Mn 3d": 1, "the rest": 1}}, "ground_state": {"method": "r²SCAN+U", "program": "dft", "energy_above_hull_meV_per_atom": 129, "magnetic_order": "ferrimagnetic"}, "notes_on_the_results": {"notes": ["The highest energy at which Cs 5p holds most of the states is −8.04 eV, and the next band begins 1.40 eV above that.", "The remaining notes are on the crystal's structure and ground state.", "The ground state's moments on plutonium are the spins alone, without the orbital moments that spin–orbit coupling brings. The real moments on plutonium, and their order, may be quite different, or they may vanish.", "An order of the f orbitals shifts atoms by up to 0.03 Å, which is averaged out in the structure that is given.", "The electrons with a U may settle in several states, and this is the lowest that a search found in this cell."]}, "run_times": {"this_property": ["r²SCAN+U single point with density of states (9 atoms, 100 k-points, 1,089-point k-mesh for the density of states, spin-polarised): 93 s on 16 vCPUs (Intel Xeon)."]}}